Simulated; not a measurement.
{"fragment": "SiH4", "formula": "SiH4", "covered_by": "Ta*, 27 in the cell, or 17.7 a nm²", "face": "TaSi₂(10-12)", "about": "Part of a network of reactions for the thermal atomic layer deposition of TaSi2 on itself. The slab was cut from the crystal at rev-vdW-DF2's lattice (a = 4.800, c = 6.586 Å), and is 7.6 Å thick, with its lowest 52% of atoms held and Si outermost. In rev-vdW-DF2 it had the lowest surface energy of 24 endings of 6 low-index faces that aren't polar, each in its smallest cell, at chemical potentials midway between those of the film's equilibria with its two neighbouring solids. In rev-vdW-DF2's tests of this slab with Cl, CO and an adatom, a finer k-mesh than the energies' moved an energy of adsorption by up to 0.009 eV (0.6%), a wider cell (where the site was the same) by 0.01 eV (0.7%), and more held layers by 0.06 eV (3.8%), where the percentages are of those energies' mean size.", "method": "Plane-wave PAW DFT in our DFT code. rev-vdW-DF2 made the structures and vibrations, from starts that learned potentials proposed, and r²SCAN+rVV10, optB88-vdW and RPBE are single points on those structures. optB88-vdW is close kin to rev-vdW-DF2, so their agreement shows little. RPBE has no dispersion, so it binds large fragments too weakly, to the slab and to each other. A star marks what is adsorbed. Energies are electronic, with no zero-point energy unless they say so. PET-MAD ran with D3 dispersion. The slab is Ta27Si60, with its lowest 45 atoms held, in a cell of 1.53 nm² by 27.5 Å, with a dipole correction. Its k-mesh is 2×2 shifted for structures and 3×3 shifted for energies, which are extrapolated from a Gaussian smearing of 0.2 eV. Each energy had a search for lower electronic states. rev-vdW-DF2's also tested for a magnet, and the other methods have spin only where it found one. In a bond or a structure the slab's atoms are marked (s) and the layer's (l), and z is from the slab's highest atom under the layer alone. Atoms count as bonded within 1.22 times the sum of their covalent radii plus 0.1 Å, and hollows of different stacking aren't told apart. Wavenumbers are with the slab held still, so by the reduced mass the stretch of a bond to one of its atoms is too low, by up to about half where that atom is much the lighter. The layer is held still too, so the stretch of a heavy atom's bond to one of its light atoms can be several times too low. The layer serves as the surface. Its atoms stay near their places in the lowest arrangement found in which all touch the slab, and none of the slab's moves by over about 1.8 Å. Each energy is taken against that layer alone. Whatever the equation names is added to the whole layer. Whether such a layer would form, or last at a process's temperature, isn't tested here.", "the_layer_alone_in_rev-vdW-DF2": {"copies_by_their_bonds": {"Ta to 1 Si": 9, "Ta to 3 Si and 1 Ta": 4, "Ta to 3 Si and 2 Ta": 3, "Ta to 2 Si and 1 Ta": 3, "Ta to 4 Si and 3 Ta": 3, "Ta to 5 Si and 2 Ta": 3, "Ta to 2 Si": 2}, "contacts_of_bonding_length_between_copies": {"Ta–Ta": 88}, "it_rebuilds_the_face": "It moves atoms of the slab by up to about 1.7 Å."}, "known_errors": ["Against 9 binding energies of H, O and small molecules on Ru, Rh and Ir, derived from measurements, the mean absolute error was 0.33 eV (29% of the mean size) in rev-vdW-DF2, 0.49 (43%) in r²SCAN+rVV10, 0.33 (29%) in optB88-vdW and 0.29 (25%) in RPBE. In rev-vdW-DF2, all of them were too strong. RPBE's error is mostly that of NH₃ and two alkanes, which it binds too weakly or not at all. In rev-vdW-DF2, 7 differences between them of over 0.2 eV (0.61 on average) were 25% off, and 100% had the right sign. So rev-vdW-DF2 missed our pass mark (0.2 eV and 25%, with differences under 50% off and 85% right in sign). Trends between faces are barely tested. No measured case had a halogen, a precursor or a large ligand, or was on Mo or a compound.", "That check is of clean faces. Among spectators only two values were checked, water's binding among O on Ru and CO's barrier to burning among O on Rh (with 0.44 of a layer, against the measured 0.5), and the mean absolute error was 0.18 eV (20% of the mean size) in rev-vdW-DF2, 0.33 (37%) in r²SCAN+rVV10, 0.18 (21%) in optB88-vdW and 0.27 (30%) in RPBE. These are too few for a pass.", "A lower arrangement may exist. A fragment that is no step's reactant has seldom had such a start.", "Of 161 random states and tops on covered faces, a search twice as long from another seed found one lower by over 0.1 eV for 29 (18%), by 1.12 eV at most, and only a higher one for 25. It found one for 1 of the 2 that had none.", "In 14 random cases with no spin in the narrower cells, VASP's r²SCAN+rVV10 gave the saddles' heights over their two ends within 0.008 eV of this program's on average (1.0% of their mean size), and 0.04 eV at worst."], "search": "The learned potential PET-MAD relaxed 32 starts, and then 16 changes to the lowest. The starts brought the free molecule down onto the layer, and as that could bond its centre to the surface, 24 more were docked. Another learned potential relaxed the lowest again, with more starts. DFT relaxed 3 of the proposed structures.", "reaction": "SiH4(g) → SiH4*", "its_energy_eV": {"covered": {"r²SCAN+rVV10": -3.2, "optB88-vdW": -2.62, "RPBE": -2.27, "signs": "agree"}}, "in_rev-vdW-DF2": {"bonded": "Si to 4 Ta; H to 1 Ta (×3)", "bonds_to_the_slab_Å": {"Si1–Ta(l)": [2.59, 2.63, 2.65, 3.2], "H2–Ta(l)": [1.9], "H3–Ta(l)": [1.94], "H4–Ta(l)": [1.9]}, "own_bonds_Å": {"Si1–H2": 1.73, "Si1–H3": 1.72, "Si1–H4": 1.76, "Si1–H5": 1.49}, "bader_charge_e": -1.05, "bader_charges_e": {"Si1": 1.29, "H2": -0.58, "H3": -0.58, "H4": -0.56, "H5": -0.62}, "work_function_eV": {"the_layer_alone": 4.36, "with_it": 4.43}, "wavenumbers_cm-1": "192 197 332 359 464 551 611 670 956 1023 1129 1387 1477 1504 2143", "structure_Å": "Si1 0.00 0.00 3.90; H2 -1.35 1.03 3.56; H3 1.11 1.29 4.16; H4 1.08 -1.38 4.05; H5 -0.40 -0.11 5.33; Ta(l) 1.59 1.36 2.28; Ta(l) -1.07 0.92 1.68; Ta(l) 1.14 -1.54 2.16; Ta(l) -1.48 -2.31 2.25"}, "notes": ["So that value says nothing of the layer's effect, and isn't given."], "doubts": ["Some of these results are doubtful; see the notes after them."], "notes_on_the_results": {"doubts": ["In rev-vdW-DF2 1 of 3 starts of SiH4* didn't stay as they were. The lowest of those became SiH3* + H*, 0.65 eV below the given state, which may be short-lived.", "On PET-MAD 28 of 32 starts of SiH4* broke up, so it may split as it lands. Its state is only the lowest that stayed whole."]}, "run_times": ["a search for a fragment's layers with the learned potential PET-MAD (117 atoms): 2,686 s on 16 vCPUs (AMD EPYC).", "anneals by molecular dynamics, and relaxations with a learned potential, and not DFT (114 atoms): 105 s on one shared H100.", "relaxations with a learned potential, and not DFT, 2 runs (114 to 119 atoms): 2 to 11 s each on one shared H100.", "rev-vdW-DF2 relaxation of a slab in our DFT code, 7 runs (114 to 119 atoms): 230 to 486 s each on 16 vCPUs (AMD EPYC).", "rev-vdW-DF2 single point on a slab in our DFT code, with a search for lower electronic states, 2 runs (114 atoms): 65 to 702 s each on 16 vCPUs (AMD EPYC).", "a search for a fragment's poses with the learned potential PET-MAD (119 atoms): 729 s on 16 vCPUs (AMD EPYC).", "a run of our DFT code that needed more memory, 2 runs (114 to 119 atoms): 211 to 266 s each on 16 vCPUs (AMD EPYC).", "rev-vdW-DF2 single point on a slab in our DFT code, with a search for lower electronic states, 2 runs (114 to 119 atoms): 350 to 385 s each on 32 vCPUs (AMD EPYC).", "r²SCAN+rVV10 single point on a slab in our DFT code, with a search for lower electronic states, 2 runs (114 to 119 atoms): 786 to 901 s each on 16 vCPUs (Intel Xeon).", "optB88-vdW single point on a slab in our DFT code, with a search for lower electronic states, 2 runs (114 to 119 atoms): 129 to 466 s each on 16 vCPUs (AMD EPYC, Intel Xeon).", "RPBE single point on a slab in our DFT code, with a search for lower electronic states, 2 runs (114 to 119 atoms): 127 to 189 s each on 16 vCPUs (AMD EPYC).", "rev-vdW-DF2 force constants of an adsorbate by finite differences in our DFT code (119 atoms): 2,732 s on 16 vCPUs (Intel Xeon)."]}